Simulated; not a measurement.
{"formula": "Cu3NbS4", "space_group": "P-43m", "property": "dielectric response", "method": {"name": "r²SCAN perturbation theory, at 0 K", "program": "dft"}, "notes": ["Our six compounds of Cu had electronic permittivities 15 to 38% too high.", "The indices and the reflectance, at normal incidence, hold well below the gap and above the vibrations, and the polarisability is by Clausius and Mossotti's relation.", "Tensors have x along a and y in the plane of a and b, and a Born tensor is that of the atom at its site's listed position, with a row for each direction of the field.", "The listed frequencies are harmonic, at Γ and transverse, with each degenerate set given once. Stability away from Γ wasn't calculated.", "The static permittivity is for a cell that keeps its shape, so it leaves out any part from a piezoelectric strain.", "The remaining notes are on the crystal's structure and ground state.", "r²SCAN puts Cu's and Ag's filled d levels too high, so such a compound's gap is typically 0.6 to 1.1 eV too narrow, and can close."], "caution": "Some of these results are doubtful; see the notes after them.", "values": {"static_permittivity": 6.43, "electronic_permittivity": 6.12, "ionic_permittivity": 0.31, "refractive_index": 2.47, "principal_refractive_indices": [2.475, 2.475, 2.475], "birefringence": 0.0, "reflectance_below_the_gap": 0.18, "electronic_polarisability_Å3_per_formula_unit": 24.8, "static_permittivity_tensor": [[6.43, 0, 0], [0, 6.43, 0], [0, 0, 6.43]], "electronic_permittivity_tensor": [[6.12, 0, 0], [0, 6.12, 0], [0, 0, 6.12]], "born_charges_e": [{"site": "Cu", "mean": 0.24, "tensor": [[-0.07, 0, 0], [0, 0.4, 0], [0, 0, 0.4]]}, {"site": "Nb", "mean": 2.2}, {"site": "S", "mean": -0.73, "tensor": [[-0.73, -0.47, -0.47], [-0.47, -0.73, -0.47], [-0.47, -0.47, -0.73]]}], "infrared_active_frequencies_cm-1": [125, 198, 241, 433], "permittivity_that_each_adds": [0.0, 0.01, 0.02, 0.28], "other_optical_frequencies_cm-1": [87, 226, 268, 411], "highest_polar_longitudinal_frequency_cm-1": 442}, "structure": {"cell": {"a": 5.485}, "sites": [["Cu", "3c", 0, 0.5, 0.5], ["Nb", "1b", 0.5, 0.5, 0.5], ["S", "4e", 0.2568, 0.2568, 0.2568]], "relaxed_in": "r²SCAN", "starting_structure": "a measured one from the Crystallography Open Database"}, "measured": ["The measured highest infrared-active phonon that isn't an LO mode is 440 cm⁻¹, by infrared reflectivity (quoted by Salas et al., Revista Latinoamericana de Metalurgia y Materiales, 2014).", "A measured frequency includes anharmonicity, which a harmonic one leaves out, and a mode that the measurement doesn't see can lie higher."], "ground_state": {"method": "r²SCAN", "program": "dft", "energy_above_hull_meV_per_atom": 0, "magnetic_order": "none"}, "notes_on_the_results": {"notes": ["The k-mesh may be coarse for the vibrations. It wasn't refined further, since a small error in their forces would change the static permittivity by under 4%.", "Of the 0.31 that the ions add to the mean permittivity, 0.28 comes from the vibration at 433 cm⁻¹ (kinetic energy 66% S and 32% Nb). The polar vibrations' mean frequency, weighted by what each adds and taken over inverse squares, is 404 cm⁻¹. That leaves out those under 241 cm⁻¹, which together add only 0.01.", "The lowest optical vibration's kinetic energy is 91% Cu, and the highest one's 66% S and 32% Nb."], "on_the_method": {"known_error": "In our tests against measurements, in r²SCAN, electronic permittivities over 5, in transition metals' compounds, were typically 16% too high (12 crystals), and static ones under 20 in those compounds were 13% off (10, mostly measured at room temperature)."}}, "run_times": {"this_property": ["r²SCAN DFPT Γ-point phonons, permittivity and Born charges with their ground state (8 atoms, 5×5×5 k-mesh, further k-points of its own for the field's response): 19 s on 16 vCPUs (AMD EPYC)."]}}